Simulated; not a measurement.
{"material": "amorphous Ta₅₁Hf₄₉ oxide", "family": "amorphous high-κ oxides", "design": {"base": "Hf", "second": "Ta", "second_percent": 51, "third": null, "third_percent": 0, "fourth": null, "fourth_percent": 0, "nitrogen": 0}, "nominal_atomic_percent": {"Hf": 15.05, "O": 69.28, "Ta": 15.67}, "method": "The learned potential PET-MAD-S 1.6 cooled 6 melts of about 102 atoms (starting temperature 4300 to 4500 K) at 95 to 99 K/ps, with its pressure corrected to DFT's, to 45% of their starting temperature, and then to 300 K in a few ps. r²SCAN+rVV10 then relaxed each glass's atoms and volume at 0 K. Springs kept the hot anions from pairing. So fast a quench leaves more disorder than a real glass has, and the composition may really crystallise or unmix. VASP then calculated the cells in r²SCAN+rVV10 at one k-point, without spin. A cell counts as relaxed if no force is over 0.15 eV/Å. A learned potential proposes how the ions follow a strain or a field, and directions in which it slides are pinned. That can leave one cell's modulus a fifth too high. The moduli are Voigt's averages, an upper bound. Neighbours are counted within 1.32 times the cation's usual distance to its three nearest anions, and their means are over the cations. The mean bond length averages each kind of bond's median. The formation energy is from the elements' crystals and molecules, whose runs had their own cutoff and k-meshes, with no correction. The electrons' responses are plain r²SCAN's. The spectrum is of independent electrons on a finer mesh, with the empty bands raised by HSE06's shift. Tauc's line is fitted where α is 30,000 to 200,000 per cm, and no gap is given where it ends well below the cells' lowest transitions. The index is at 633 nm, from ε∞ in a finite field, with that spectrum's dispersion.", "check_against_measurements": {"summary": "Against measurements on dense films and bulk glasses of oxides and oxynitrides, this method's mean error, and its root-mean-square error in a change, were: density 1% low and 5% (45 cases); Young's modulus 18% low and 21% (29 cases); index 1% high and 3% (34 cases); dielectric constant κ 3% low and 37% (76 cases); Tauc gap 13% low and 23% (31 cases, and 1 with no value). Over amorphous materials of all sorts, they were 1% high and 2% for 50 bond lengths, and 1% high and 13% for 53 coordination numbers. No formation energy or thermal conductivity was compared.", "properties": {"density": {"bar": "met", "least_change_taken_as_resolved": "12%"}, "Young's modulus": {"bar": "missed, with an error in a change of 21% (23% among films), against a bar of 11% and 64% for predicting no change", "least_change_taken_as_resolved": "26%"}, "refractive index": {"bar": "missed, with an error in a change of 4.1% among films, against a bar of 3.5% and 19% for predicting no change", "least_change_taken_as_resolved": "7%"}, "dielectric constant κ": {"bar": "missed, with an error in a change of 37% (45% among films), against a bar of 15% and 90% for predicting no change", "least_change_taken_as_resolved": "57%"}, "Tauc gap": {"bar": "missed, with an error in a change of 23%, against a bar of 9% and 39% for predicting no change", "least_change_taken_as_resolved": "26%"}, "mean bond length": {"bar": "missed, with an error in a change of 2.7% among films, against a bar of 2% and 22% for predicting no change", "least_change_taken_as_resolved": "4%"}, "mean coordination number": {"bar": "missed, with an error in a change of 13% (15% among films), against a bar of 10% and 69% for predicting no change", "least_change_taken_as_resolved": "17%"}}}, "density_g_per_cm3": {"mean": 8.535, "standard_error": 0.096, "cells": 6}, "youngs_modulus_gpa": {"mean": 115.738, "standard_error": 2.963, "cells": 6}, "refractive_index": {"mean": 2.121, "standard_error": 0.014, "cells": 4}, "static_dielectric_constant": {"mean": 19.607, "standard_error": 0.981, "cells": 4}, "tauc_gap_ev": {"mean": 4.746, "standard_error": 0.046, "cells": 4}, "mean_coordination": {"mean": 6.106, "standard_error": 0.08, "cells": 6}, "mean_bond_length_angstrom": {"mean": 2.043, "standard_error": 0.006, "cells": 6}, "formation_energy_ev_per_atom": {"mean": -3.34, "standard_error": 0.006, "cells": 6}, "reuss_lower_bound_on_youngs_modulus_gpa": 99.529, "neighbours": {"Hf": {"O": {"number": 6.348, "median_distance_angstrom": 2.101}}, "O": {"Hf": {"number": 1.377, "median_distance_angstrom": 2.101}, "Ta": {"number": 1.33, "median_distance_angstrom": 1.984}}, "Ta": {"O": {"number": 5.875, "median_distance_angstrom": 1.984}}}, "spectrum": {"note": "Near and below the gap it includes the defect states that so fast a quench leaves.", "photon_energy_ev": [3.7, 4.2, 4.7, 5.2, 5.7, 6.2, 6.7, 7.2, 7.7], "epsilon_2": [0.0, 0.0, 0.02, 0.381, 1.502, 3.03, 4.413, 5.039, 5.192]}, "notes_on_the_results": {"remarks": ["HSE06's highest filled and lowest empty levels at Γ, which may be a defect's, lie 4.68, 4.62, 4.86, 4.67 eV apart in the cells. It puts the six levels on each side of the gap 1.08 eV further apart, on average, than r²SCAN does.", "Tauc's line is fitted to the cells' mean r²SCAN spectrum of independent electrons, raised by that much, where α is 30,000 to 200,000 cm⁻¹. α first reaches 10,000 cm⁻¹ at 4.95 eV and 100,000 cm⁻¹ at 5.50 eV.", "The cells' own indices are 2.119, 2.138, 2.082, 2.143, and those cells' mean density is 8.615 g/cm³."]}, "run_times": ["melt and quench on the learned potential PET-MAD-S 1.6 (with VASP's single points, to correct its pressure), 4 runs (101 atoms): 5,577 to 7,570 s each on 4 vCPUs (AMD EPYC, Intel Xeon).", "r²SCAN+rVV10 relaxation in VASP, 6 runs (101 to 104 atoms): 450 to 1,852 s each on 16 vCPUs (AMD EPYC, Intel Xeon).", "r²SCAN response to a field in VASP, 4 runs (101 to 104 atoms): 1,215 to 2,492 s each on 16 vCPUs (AMD EPYC, Intel Xeon).", "r²SCAN+rVV10 force constants in VASP, 4 runs (101 to 104 atoms): 566 to 776 s each on 16 vCPUs (AMD EPYC).", "r²SCAN+rVV10 elastic constants in VASP, 6 runs (101 to 104 atoms): 996 to 1,447 s each on 16 vCPUs (AMD EPYC, Intel Xeon).", "HSE06 levels in VASP, 4 runs (101 to 104 atoms): 180 to 240 s each on 16 vCPUs (Intel Xeon).", "r²SCAN optical spectrum in VASP, 4 runs (101 to 104 atoms): 741 to 923 s each on 16 vCPUs (AMD EPYC, Intel Xeon).", "melt and quench on the learned potential PET-MAD-S 1.6, 2 runs (104 atoms): 3,476 to 3,808 s each on 4 vCPUs (Intel Xeon)."]}